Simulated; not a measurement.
{"formula": "RbCrI3", "space_group": "C2/c", "property": "orbital make-up of the electronic states", "method": {"name": "r²SCAN+U+rVV10 (U = 1 eV on Cr), with Löwdin's projections of the states", "program": "our DFT code", "known_error": "In our tests on eleven compounds of Cr to Ni, VASP's U, which acts on other orbitals than our DFT code's, gave the d states 1 to 9 points more of the valence edge, in one made the lowest empty state another band's, and moved the d states' centre up by up to 0.4 eV and the anion's p down by up to 0.6 in the five where those were compared, while another choice of orbitals often changes a share by 10 to 60% of itself."}, "notes": ["Our DFT code projects the states on free atoms' orbitals, made orthogonal by Löwdin's method, and our own script averages over energy, so counts and shares are approximate.", "A shell's centre is the mean energy of the middle 80% of its filled states, over all its element's atoms, and its marks are the means around their 10% and 90% points. Its count includes its share of the bonds, so a formally empty shell has one too.", "Energies are from the valence-band top, and states are counted down to −17 eV. A shell may have gaps between its marks, so its centre is a mean and needn't be a level. Weight in a distant band can pull a mark far out, and the centre too.", "The U lowers the filled states of the shell that it acts on and raises the empty ones, so these figures depend on its size.", "The shares of the highest filled and the lowest empty state are means over any states that are degenerate with them. Those within 0.3 eV can differ, since a flatter band nearby can outweigh that state.", "The rest of the states lies in shells that aren't named, such as most elements' outer s, or in no orbital, as between the atoms. Most metals' empty p shells aren't projected on, so their neighbours' counts and shares take in part of that weight.", "These states are calculated without spin–orbit coupling, which would split I 5p and Rb 4p.", "The remaining notes are on the crystal's structure and ground state.", "A real form can lie above another if it is made at high pressure or temperature. DFT can also misrank two forms, as r²SCAN puts rutile above anatase, and hcp Co above bcc.", "In our tests on five chlorides and bromides, the gap in r²SCAN with a U was up to 1.5 eV too narrow.", "r²SCAN+U+rVV10 can choose the wrong magnetic order, or give one to a crystal that really has none."], "caution": "The crystal's structure or ground state is in some doubt; see the notes after the results.", "structure": {"cell": {"a": 13.615, "b": 7.961, "c": 14.181, "beta": 96.84}, "sites": [["Rb", "8f", 0.1607, 0.4783, 0.3681], ["Cr", "4a", 0, 0, 0], ["Cr", "4e", 0, 0.9689, 0.25], ["I", "8f", 0.0832, 0.2173, 0.1439], ["I", "8f", 0.088, 0.2726, 0.6474], ["I", "8f", 0.1713, 0.0138, 0.9144]], "relaxed_in": "r²SCAN+U+rVV10 (U = 1 eV on Cr)", "starting_structure": "a measured one from the Crystallography Open Database"}, "values": {"filled_shells": {"Rb 4p": {"electrons_per_atom": 6.0, "centre_eV": -11.16, "lower_mark_eV": -11.2, "upper_mark_eV": -11.1}, "Cr 3d": {"electrons_per_atom": 4.7, "centre_eV": -1.98, "lower_mark_eV": -3.6, "upper_mark_eV": -0.6}, "I 5p": {"electrons_per_atom": 5.5, "centre_eV": -2.5, "lower_mark_eV": -4.0, "upper_mark_eV": -1.2}}, "shares_within_0.3_eV_of_the_valence_band_top_percent": {"Cr 3d": 53, "I 5p": 43, "the rest": 4}, "shares_within_0.3_eV_of_the_conduction_band_bottom_percent": {"Cr 3d": 60, "I 5p": 34, "the rest": 5}, "shares_of_the_highest_filled_state_percent": {"Cr 3d": 51, "I 5p": 44, "the rest": 5}, "shares_of_the_lowest_empty_state_percent": {"Cr 3d": 62, "I 5p": 32, "the rest": 6}}, "ground_state": {"method": "r²SCAN+U+rVV10", "program": "our DFT code", "energy_above_hull_meV_per_atom": 16, "magnetic_order": "ferrimagnetic"}, "notes_on_the_results": {"notes": ["The highest energy at which Rb 4p holds most of the states is −11.06 eV, and the next band begins 6.15 eV above that.", "The remaining notes are on the crystal's structure and ground state.", "The crystal's relaxation began in space group C2 with 20 atoms in the primitive cell, and ended within 0.03 Å of the higher symmetry of space group C2/c.", "The crystal lies 16 meV per atom above another structure of this formula, one from our own calculations in space group P2_1/c.", "Its opposed Cr moments are equal, as in an antiferromagnet, and it counts as ferrimagnetic only because no symmetry relates their sites.", "The electrons with a U may settle in several states, and this is the lowest that a search found in this cell."]}, "run_times": {"this_property": ["Our DFT code, r²SCAN+U+rVV10 single point with density of states (20 atoms, 48 k-points, 256-point k-mesh for the density of states, spin-polarised): 10 min on 16 vCPUs (AMD EPYC)."]}}